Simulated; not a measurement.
{"material": "amorphous Zn₄₆Sn₂₃Ge₁₇W₁₄ oxide", "nominal_atomic_percent": {"Ge": 6.34, "O": 62.69, "Sn": 8.58, "W": 5.22, "Zn": 17.16}, "how_its_cells_were_made": "The learned potential PET-MAD-S 1.6 cooled 6 melts of about 99 atoms (starting temperature 3000 to 3600 K) at 67 to 78 K/ps, with its pressure corrected to DFT's, to 45% of their starting temperature, and then to 300 K in a few ps. VASP, in r²SCAN+rVV10 without spin, then relaxed each glass's atoms and volume at 0 K. Springs kept the hot anions from pairing. So fast a quench leaves more disorder than a real glass has, and the composition may really crystallise or unmix.", "cell": "Number 4 of 6. One cell's values scatter about the glass's.", "atoms_in_the_cell": {"Ge": 6, "O": 63, "Sn": 8, "W": 6, "Zn": 17}, "structure": {"method": "A learned potential's quench, last relaxed in r²SCAN+rVV10 by our DFT code.", "cubic_cell_side_angstrom": 10.839, "positions_angstrom": {"Ge": [[7.22, 6.71, 2.73], [9.95, 6.45, 10.23], [3.86, 4.51, 1.3], [2.8, 8.0, 3.97], [7.87, 2.42, 6.32], [6.16, 8.22, 5.28]], "O": [[2.86, 6.08, 7.87], [0.69, 1.42, 3.93], [8.28, 5.62, 7.01], [7.74, 2.72, 0.88], [8.64, 5.46, 10.8], [0.68, 5.51, 10.25], [3.26, 6.83, 5.23], [6.83, 3.75, 9.45], [2.11, 0.19, 9.76], [4.85, 9.85, 0.43], [0.44, 9.75, 1.67], [6.34, 6.69, 9.34], [6.22, 2.72, 7.0], [7.65, 5.0, 2.53], [8.6, 7.77, 2.73], [3.83, 8.22, 8.98], [1.08, 4.54, 5.04], [7.21, 0.81, 9.88], [4.13, 8.52, 3.03], [9.73, 2.96, 9.97], [6.76, 9.27, 3.99], [7.83, 8.2, 6.04], [9.42, 7.33, 8.76], [10.22, 9.83, 7.65], [6.91, 3.21, 4.88], [4.63, 9.18, 5.78], [5.58, 4.05, 1.17], [6.27, 1.18, 2.6], [8.81, 10.68, 2.24], [10.47, 7.12, 6.36], [1.4, 2.75, 9.41], [10.17, 7.69, 0.64], [6.12, 6.8, 1.34], [6.16, 6.7, 4.18], [5.29, 0.98, 5.35], [10.11, 10.04, 4.5], [8.84, 2.69, 3.17], [0.99, 1.94, 7.08], [8.2, 0.91, 5.39], [9.67, 10.31, 10.43], [2.17, 9.5, 4.7], [9.55, 5.63, 4.42], [3.91, 5.45, 10.64], [8.61, 1.83, 7.94], [4.94, 3.5, 3.71], [0.21, 4.78, 7.47], [3.29, 0.51, 3.09], [5.67, 7.14, 6.73], [0.49, 1.76, 1.21], [2.73, 7.9, 0.49], [2.88, 0.12, 7.11], [9.37, 3.38, 6.03], [7.61, 8.9, 0.46], [1.82, 8.54, 6.99], [0.31, 4.6, 1.92], [3.41, 5.49, 2.68], [7.2, 9.32, 8.44], [3.21, 2.16, 5.35], [3.8, 2.32, 8.31], [0.93, 7.89, 9.32], [1.35, 7.3, 3.27], [2.68, 3.24, 1.18], [4.16, 4.42, 6.07]], "Sn": [[7.44, 7.38, 7.88], [2.56, 6.65, 9.74], [3.77, 7.76, 7.06], [6.6, 5.38, 10.72], [3.51, 0.1, 5.16], [0.7, 3.51, 0.28], [9.56, 1.0, 3.83], [6.8, 3.1, 2.75]], "W": [[9.8, 5.25, 6.15], [5.03, 2.93, 5.54], [2.35, 1.42, 8.31], [9.18, 9.37, 1.05], [7.93, 2.45, 10.01], [0.2, 8.27, 7.68]], "Zn": [[9.53, 4.47, 2.84], [1.3, 2.64, 5.29], [1.1, 7.91, 1.48], [8.54, 10.68, 8.26], [2.17, 4.99, 6.53], [4.55, 5.53, 4.3], [2.03, 1.77, 2.42], [3.25, 9.58, 10.18], [6.33, 9.8, 10.05], [8.82, 8.71, 4.44], [6.69, 0.27, 4.25], [4.57, 7.97, 1.28], [0.6, 0.21, 0.15], [1.47, 5.32, 3.31], [0.9, 10.16, 3.47], [4.81, 0.11, 2.0], [10.51, 2.95, 8.11]]}}, "density": {"method": "The volume that VASP's r²SCAN+rVV10 gave after the learned potential's quench.", "known_error": "It was 4% from the measured density (root mean square) in 45 oxide glasses and dense films.", "g_per_cm3": 6.01}, "thermal_conductivity": {"method": "Calculated by the harmonic theory of Allen and Feldman, in r²SCAN+rVV10 without spin, by our plane-wave PAW DFT code. That relaxed the cell's atoms again at its volume, to 0.003 eV/Å, and found its force constants by perturbation theory, at 500 eV and Γ. They were interpolated to 4×4×4 wavevectors, with the long-ranged forces of the Born charges. A mode's diffusivity sums its couplings to the others by the heat flux, and we gave that sum's delta function a Gaussian's standard deviation of 1 meV, which is four spacings of the lower half of the modes. The modes have Bose–Einstein statistics, and the structure is frozen at every temperature. Anharmonicity, the long free paths of sound waves, any electrons' heat and a film's interfaces are left out.", "known_error": "It usually reads low, and it failed its check on films. For about 55 bulk oxide glasses at room temperature, it gave a median 0.8 of the measured value, and 0.65 to 1.1 for eight in ten. About a quarter of those were measured as diffusivities, which we multiplied by our own heat capacities. For 19 oxide and nitride films the median was 0.8 too, but that range was 0.5 to 1.6, and it predicted the changes between one laboratory's films no better than assuming none. In–Zn and In–Ga–Zn oxides read 0.45 to 0.75, and no oxide of Hf or Zr could be checked. Other temperatures are nearly unchecked, and the cold values can be much lower still, as Si₃N₄'s was at 100 K.", "at_300_k_w_per_m_k": 0.666, "along_x_y_and_z_at_300_k_w_per_m_k": [0.65, 0.637, 0.711], "by_temperature_w_per_m_k": {"100 K": 0.392, "150 K": 0.505, "200 K": 0.579, "250 K": 0.63, "300 K": 0.666, "400 K": 0.711, "500 K": 0.736, "600 K": 0.752}}, "dielectric_response": {"method": "Perturbation theory in r²SCAN+rVV10 by our DFT code, on a shifted 2×2×2 mesh, with the ions' part from the harmonic modes at Γ. One soft mode can dominate that part in a cell.", "known_error": "These weren't themselves checked against measurements. In 356 oxide cells both constants were a median 2% above those of a method in VASP, whose static constant erred by about 25% against measured oxides. That one was 1.6 to 1.8 times too high for five of nine films with much La or Zr, and only 0.4 to 0.6 of the four highest measured constants, those of Nb₂O₅, SrTa₂O₆, LaLuO₃ and a bismuth borate.", "electronic_dielectric_constant": 3.95, "static_dielectric_constant": 13.0, "mean_born_charges_e": {"Ge": 3.58, "O": -1.98, "Sn": 4.31, "W": 5.37, "Zn": 2.17}}, "run_times": ["r²SCAN+rVV10 relaxation, perturbation theory with a field and Allen–Feldman sums in our DFT code (100 atoms): 637 s on 16 vCPUs (AMD EPYC)."]}